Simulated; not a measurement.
{"formula": "SrMnPtO6", "space_group": "P312", "property": "infrared spectrum", "method": {"name": "PBEsol+U (U = 3.9 eV on Mn and 2.5 eV on Pt), from the harmonic vibrations at Γ and the Born charges", "program": "dft", "known_error": "In our tests of r²SCAN on 200 measured infrared and Raman lines of 41 crystals, half of the frequencies were within 1.6% and nine in ten within 7%, soft ones worst, but no intensity was compared with a measurement; none of those tests was on a magnet or was in PBEsol+U."}, "notes": ["By symmetry, the optical modes are 3A1, seen in Raman spectra alone; 5A2, seen in infrared spectra alone; and 8E, seen in both Raman and infrared spectra.", "Only a few kinds of bond are examined in naming a mode's motion, so it may also stretch others.", "The lines are at their harmonic, transverse frequencies. Stability away from Γ wasn't calculated. Intensities are areas, averaged over directions and for a mole of the formula as it's written. A relative one has the largest as 100, and is null where symmetry forbids the line. Brackets give the direction of the field that is absorbed. Only the main shares of the kinetic energy are given.", "The remaining notes are on the crystal's structure and ground state.", "With spin–orbit coupling a gap in r²SCAN is usually too narrow, so it needn't be nearer the real one than the gap without.", "The magnetic orders were compared without spin–orbit coupling, which is strong on Pt, and can change which is lowest.", "r²SCAN can choose the wrong magnetic order, or give one to a crystal that really has none."], "caution": "Some of these results are doubtful; see the notes after them.", "values": {"infrared_active_lines": 13, "strongest_line_cm-1": null}, "structure": {"cell": {"a": 5.086, "c": 5.348}, "sites": [["Sr", "1a", 0, 0, 0], ["Mn", "1d", "1/3", "2/3", 0.5], ["Pt", "1f", "2/3", "1/3", 0.5], ["O", "6l", 0.0113, 0.3863, 0.6979]], "relaxed_in": "r²SCAN", "starting_structure": "a calculated one from the Alexandria database"}, "ground_state": {"method": "r²SCAN", "program": "dft", "energy_above_hull_meV_per_atom": 73, "magnetic_order": "antiferromagnetic"}, "notes_on_the_results": {"notes": ["In r²SCAN the gap is under 0.3 eV, so the crystal was relaxed again in PBEsol+U, with a U of 3.9 eV on Mn and 2.5 eV on Pt. These results are for that crystal, and the structure that is given is the one from which it began. The new cell is 0.2% smaller, and its gap on the k-mesh is 0.11 eV. In PBEsol+U the gap is only 0.09 eV, under our limit of 0.1 eV, below which the response to a field may not be converged. So the spectrum's numbers are only as calculated, and none but the number of lines counts as a value.", "The second strongest line, at 609 cm⁻¹, is 100% as strong as the strongest, so a small error could make them change places.", "The Born charges, as means over directions and each element's atoms, are 2.92 for Sr, 2.91 for Mn, 2.51 for Pt and −1.39 for O. A line's dipole needn't follow from the mean Born charges, since their principal values run from 2.32 to 4.12 for Sr, from 1.08 to 3.82 for Mn, from 1.53 to 3.00 for Pt and from −3.01 to 0.26 for O.", "Spin–orbit coupling closes the gap in r²SCAN, so these values, which leave it out, may be far off.", "The remaining notes are on the crystal's structure and ground state.", "Against the structure on which the magnetic orders were first compared, the lowest one's relaxation strains the crystal by up to 1.9% and shifts atoms by up to 0.08 Å.", "Without a U, the gap in r²SCAN of a compound with moments on an open d shell can be several times too narrow."]}, "run_times": {"this_property": ["r²SCAN+U single point, 12 runs (18 atoms, spin-polarised): from 12 s (32 k-points, light settings) to 62 s (48 k-points) on 4 vCPUs (Intel Xeon), summing to 6.8 min.", "r²SCAN+U single point (18 atoms, 256 k-points, spin-polarised): 20 s on 16 vCPUs (Intel Xeon).", "r²SCAN+U search for the lowest filling of the orbitals, 2 runs (18 atoms, 12 k-points, spin-polarised, light settings): 18 to 22 s each on 4 vCPUs (Intel Xeon).", "r²SCAN+U relaxation (18 atoms, 108 k-points, spin-polarised, 6 steps): 24 s on 16 vCPUs (Intel Xeon).", "PBEsol+U single point, 17 runs (18 atoms, spin-polarised): from 8 s (32 k-points, light settings) to 59 s (48 k-points) on 4 vCPUs (Intel Xeon), summing to 6.7 min.", "PBEsol+U search for the lowest filling of the orbitals, 2 runs (18 atoms, 12 k-points, spin-polarised, light settings): 15 to 17 s each on 4 vCPUs (Intel Xeon).", "PBEsol+U relaxation (18 atoms, 108 k-points, spin-polarised, 7 steps): 27 s on 16 vCPUs (Intel Xeon).", "PBEsol+U single point with band energies, 3 runs (18 atoms, 256 k-points, spin-polarised): from 14 s (bands at 42 k-points) to 39 s (bands at 87 k-points) on 16 vCPUs, summing to 90 s.", "PBEsol+U DFPT Γ-point phonons, permittivity and Born charges with their ground state (18 atoms, 256 k-points, further k-points of its own for the field's response, spin-polarised): 7.5 min on 16 vCPUs (Intel Xeon).", "Together these used 3.7 vCPU-hours."]}}